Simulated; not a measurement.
{"formula": "Ba5Ga2Bi", "space_group": "I4/mcm", "property": "plasma frequency and Fermi velocity", "method": {"name": "r²SCAN", "program": "The DFT code and BoltzTraP2 26.3.1", "known_error": "In our tests on 28 metals, its plasma frequencies missed the measured ones by 13% in the median and were mostly too high, most of all in the magnets Fe and FeSn, at 1.7 and 2.6 times the measured."}, "notes": ["BoltzTraP2 interpolated the bands from 288 irreducible k-points. The sums over the Fermi surface are at 300 K, without spin–orbit coupling. The plasma frequency is Drude's, unscreened. All electrons are taken to have one mean free path λ, which isn't calculated. Correlations that make electrons heavier are left out.", "These are the figures of the magnetic order that is given, and can change much with that order."], "caution": "The crystal's structure or ground state is in some doubt; see the notes after the results.", "values": {"plasma_frequency_eV": 1.74, "rms_fermi_velocity_1e5_m_per_s": 3.29, "resistivity_times_mean_free_path_1e-16_ohm_m2": 56.7, "lowest_plasma_frequency_eV": 1.01, "highest_plasma_frequency_eV": 2.01, "resistivity_times_mean_free_path_along_best_axis_1e-16_ohm_m2": 43.0, "resistivity_times_mean_free_path_along_worst_axis_1e-16_ohm_m2": 154, "spin_polarisation_of_current_percent": 7}, "structure": {"cell": {"a": 9, "c": 16.402}, "sites": [["Ba", "4c", 0, 0, 0], ["Ba", "16l", 0.1771, 0.6771, 0.1419], ["Ga", "8h", 0.3983, 0.8983, 0], ["Bi", "4a", 0, 0, 0.25]], "relaxed_in": "r²SCAN", "starting_structure": "a calculated one from the Alexandria database"}, "ground_state": {"method": "r²SCAN", "program": "dft", "energy_above_hull_meV_per_atom": 0, "magnetic_order": "ferromagnetic", "kind_of_order_is_decided_in_this_method": false}, "notes_on_the_results": {"notes": ["The plasma frequency is 2.01 eV in the ab plane and 1.01 along c, with a root mean square of 1.74.", "The resistivity times λ is 43.0 × 10⁻¹⁶ Ω m² in the ab plane and 154 along c, with a harmonic mean of 56.7.", "The mean plasma frequency is 1.27 eV for the majority spin and 1.19 eV for the minority spin, which add in squares. In these sums the two spins have 0.29 and 0.15 states per eV and atom, with root-mean-square velocities of 2.95 and 3.89 × 10⁵ m/s. With one relaxation time, the current's spin polarisation is 7%, in favour of the majority spin.", "The remaining notes are on the crystal's structure and ground state.", "The magnetic order is undecided, since the lowest states are too close to rank with confidence. DFT often gives a metal weak moments that the real one lacks, so this one's may not be real."]}, "run_times": {"this_property": ["r²SCAN single point with band energies, 7 runs (16 atoms, 147 k-points, spin-polarised): from 30 s (bands at 18 k-points) to 2.3 min (bands at 320 k-points) on 16 vCPUs (AMD EPYC), summing to 11 min.", "BoltzTraP2, band interpolation and Boltzmann transport, 4 runs (16 atoms, 15 bands): from 3 s (46 irreducible k-points) to 4 s (288 irreducible k-points) on 4 vCPUs, summing to 14 s.", "Together these used 2.9 vCPU-hours."]}}